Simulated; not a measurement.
{"formula": "Cs3PbZn2F9", "space_group": "P-3m1", "property": "effective masses", "method": {"name": "r²SCAN without spin–orbit coupling or phonons, as the bare bands' conductivity masses, averaged over each edge's carriers at 300 K", "program": "The DFT code and BoltzTraP2 26.3.1", "known_error": "Without spin–orbit coupling, masses in compounds of Tl, Pb, Bi, Po or At can be far off, and in our tests on two lead chalcogenides were about four times the measured ones or more."}, "notes": ["A carrier's mass is the harmonic mean over directions.", "The distance to the next band is the least at one k-point, among the states within 0.1 eV of the edge.", "Spin–orbit coupling on its heavy atoms can change the masses markedly.", "The remaining notes are on the crystal's structure and ground state.", "Without spin–orbit coupling, the gap in r²SCAN of a halide of Tl or Pb is typically about 10% too narrow.", "With spin–orbit coupling a gap in r²SCAN is usually too narrow, so it needn't be nearer the real one than the gap without."], "values": {"electron_mass_mₑ": 0.54, "electron_masses_by_direction_mₑ": {"in the ab plane": 0.53, "along c": 0.56}, "electron_density_of_states_mass_mₑ": 0.53, "effective_density_of_conduction_states_at_300_K_per_cm3": 9.7e+18, "conduction_bottom_at": "A", "distance_to_the_next_conduction_band_eV": 0.69, "hole_mass_mₑ": 1.2, "hole_masses_by_direction_mₑ": {"in the ab plane": 1.2, "along c": 1.3}, "hole_density_of_states_mass_mₑ": 1.9, "effective_density_of_valence_states_at_300_K_per_cm3": 6.6e+19, "valence_top_at": "H", "distance_to_the_next_valence_band_eV": 1.29}, "structure": {"cell": {"a": 6.202, "c": 7.662}, "sites": [["Cs", "1a", 0, 0, 0], ["Cs", "2d", "1/3", "2/3", 0.3271], ["Pb", "1b", 0, 0, 0.5], ["Zn", "2d", "1/3", "2/3", 0.851], ["F", "3e", 0.5, 0, 0], ["F", "6i", 0.1815, 0.8185, 0.6914]], "relaxed_in": "r²SCAN", "starting_structure": "a calculated one from the Alexandria database"}, "ground_state": {"method": "r²SCAN", "program": "dft", "energy_above_hull_meV_per_atom": 17, "magnetic_order": "none"}, "run_times": {"this_property": ["r²SCAN single point with band energies (15 atoms, 36 k-points, bands at 38 k-points): 18 s on 4 vCPUs (Intel Xeon).", "r²SCAN single point with band energies, 4 runs (15 atoms, 36 k-points): from 11 s (bands at 176 k-points) to 22 s (bands at 320 k-points) on 16 vCPUs (Intel Xeon), summing to 66 s.", "BoltzTraP2, band interpolation and Boltzmann transport (15 atoms, 2 bands, 360 irreducible k-points): 3 s on 4 vCPUs (AMD EPYC).", "Together these used 19 vCPU-minutes."]}}